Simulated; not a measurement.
{"formula": "W2MoMn3B4", "space_group": "Amm2", "property": "a calculation that gave no result", "of": {"calculation": "a search for hops corrected by DFT", "settings": {"ion": "B", "by": "interstitial", "directions": 3}}, "method": {"name": "a search for hops corrected by DFT, for the crystal as relaxed in r²SCAN", "program": "UPET 0.3.1, and the DFT code"}, "notes": ["The remaining notes are on the crystal's structure and ground state.", "r²SCAN can give a metal moments that are too large, or that the real one lacks, and can choose the wrong order."], "structure": {"cell": {"a": 3.14, "b": 8.105, "c": 8.061}, "sites": [["W", "4d", 0, 0.1771, 0], ["Mo", "2a", 0, 0, 0.3265], ["Mn", "2a", 0, 0, 0.6797], ["Mn", "4e", 0.5, 0.2464, 0.7493], ["B", "2b", 0.5, 0, 0.1134], ["B", "2b", 0.5, 0, 0.88], ["B", "4e", 0.5, 0.1108, 0.5088]], "relaxed_in": "r²SCAN", "starting_structure": "a calculated one, made by putting other elements into a structure from the Materials Project or the Crystallography Open Database and relaxing it with the learned potential PET-OMat"}, "ground_state": {"method": "r²SCAN", "program": "dft", "energy_above_hull_meV_per_atom": 18, "magnetic_order": "antiferromagnetic"}, "notes_on_the_results": {"notes": ["No barrier is given for interstitial B in all three directions, since a calculation of the supercell couldn't be completed. The search ran in the learned potential PET-OMat, in a supercell of 80 atoms that repeats every 10.2 Å, with the crystal's lattice held. The interstitial and its saddles were then relaxed again in a cell of 320 atoms (16.1 Å), whose energies are given. The interstitial can rest in several forms. Form A is at (0.00, 0.24, 0.75), with 3 Mn at 1.86 to 2.02 Å, 2 W at 2.13 Å and 1 Mo at 2.20 Å. Form B, which is 0.43 eV higher, is at (0.50, 0.00, 0.68), with 3 B at 1.67 to 1.72 Å and 4 Mn at 1.90 to 2.00 Å. Energies are counted from the interstitial's lowest form. The interstitial's lowest hops are one from form A to form A, of 3.84 Å along b, with its saddle at 1.22 eV; one from form A to form B, of 2.53 Å, at 1.80 eV; one from form A to form B, in which 2 atoms move together, by 3.52 and 2.71 Å, at 2.21 eV; one from form A to form A, in which 2 atoms move together, by 2.71 and 2.71 Å, at 2.21 eV; one from form A to form B, in which 2 atoms move together, by 2.91 and 1.65 Å, at 2.42 eV. Of 35 candidate hops, 34 were followed to a saddle, and 21 of those proved to be several hops in a row. As the potential relaxes them, without DFT, the hops that it followed to a saddle cross the crystal in all three directions at 2.42 eV. That figure doesn't count as a value. Every barrier, place, length and energy here, but the perfect crystal's, comes from structures that the learned potential relaxed and DFT didn't. In the supercell the potential has 1.92 eV for the saddle that limits its own easiest path, and on the same structures, with no atom moved, a second potential, MACE-MPA-0, has 1.95 eV."]}, "run_times": {"this_calculation": ["The learned potential PET-OMat, relaxations and nudged elastic bands for an interstitial's hops, then single points of the smaller cell in MACE-MPA-0 (81 atoms, at least 34 paths, minima and saddles relaxed again with 321 atoms): 2.9 h on 16 vCPUs (Intel Xeon).", "The learned potential PET-OMat, finite-difference Hessian to precondition DFT's steps, 2 runs (81 atoms): 33 to 34 s each on 4 vCPUs (Intel Xeon).", "r²SCAN single point, 2 runs (81 atoms, 4×4×4 k-mesh, spin-polarised): 2.7 to 4.3 min each on 16 vCPUs (Intel Xeon).", "r²SCAN single point, with its SCF unconverged, 2 runs (81 atoms, 4×4×4 k-mesh, spin-polarised): 3.8 to 4.8 h each on 16 vCPUs.", "r²SCAN single point, out of memory (81 atoms, 4×4×4 k-mesh, spin-polarised): 2 s on 32 vCPUs (AMD EPYC).", "Together these used 186 vCPU-hours."]}}